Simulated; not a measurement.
{"formula": "Li7NpO6", "space_group": "R3", "property": "relaxed structure and formation energy", "method": {"name": "r²SCAN+U (U = 1 eV on Np)", "program": "dft", "known_error": "On 18 oxides and halides of Np and Pu in our tests, each left out of the fit of its elements' energies, it missed measured formation enthalpies by 0.04 eV per atom on average, but, partly against estimated enthalpies, it put some halides 0.05 to 0.27 too low."}, "notes": ["A learned potential took the relaxation's first steps, and DFT finished it. No distortion of lower symmetry was looked for, except any that an order of spins or orbitals brings, so the crystal may be unstable against one.", "The values with spin–orbit coupling rest on a further run, with no atom moved and the spins started along c. All the others leave it out.", "The hull is built from a list of measured and predicted phases of these elements, in the same method. Most of those were relaxed by a learned potential and then loosely by DFT, which in a few left the potential's cell as it was.", "The energies of the metals with a U, and of O₂, F₂ and Cl₂, each have a shift that is fitted to measured formation enthalpies.", "A label such as Li1 counts that element's sites, in the structure's order.", "The formation energy is relative to bcc Li, Np's fitted energy and O₂'s fitted energy.", "Our list of phases has no other structure of this formula, so none was compared.", "The moments on neptunium are the spins alone, without the orbital moment, which opposes the spin and is usually as large or larger. The real moments on neptunium, and their order, may be quite different, or they may vanish.", "Neptunium has no stable isotope, so this crystal is radioactive.", "The formation energy isn't corrected for spin–orbit coupling.", "In our tests on NpO₂ and PuO₂, the gap in r²SCAN+U was 0.9 to 1.4 eV too narrow (against the measured gaps in McCleskey et al., J. Appl. Phys. 113, 013515, 2013).", "With spin–orbit coupling a gap in r²SCAN+U is usually too narrow, so it needn't be nearer the real one than the gap without.", "r²SCAN+U can choose the wrong magnetic order, or give one to a crystal that really has none."], "caution": "Some of these results are doubtful; see the notes after them.", "values": {"formation_energy_eV_per_atom": -2.381, "energy_above_hull_meV_per_atom": 37, "band_gap_eV": 1.93, "gap_is_direct": true, "least_direct_gap_eV": 1.93, "density_g_per_cm3": 4.49, "volume_Å3_per_atom": 10.08, "magnetic_order": "ferromagnetic", "kind_of_order_is_decided_in_this_method": false, "net_moment_μB_per_formula_unit": 2.0, "band_gap_with_spin_orbit_eV": 1.59, "dimensions_of_bonding": 3, "is_polar": true, "nearest_neighbours_Å": {"Li–O": 1.86, "Np–O": 2.13}, "neighbours": {"Li1": "6 O (3 at 2.07 and 3 at 2.57 Å) and 3 Li at 2.51 Å [LiO₆ octahedron, uneven bonds, angles 82 to 99°]", "Li2": "4 O at 1.86 to 2.06 Å [LiO₄, with angles of 91 to 127°]", "Li3": "4 O at 1.94 to 2.01 Å [LiO₄, with angles of 96 to 135°]", "Np": "6 O (3 at 2.13 and 3 at 2.18 Å) [NpO₆ octahedron, angles 85 to 99°]", "O1": "5 Li (4 at 1.86 to 2.06 and 1 at 2.57 Å) and 1 Np at 2.13 Å", "O2": "5 Li at 1.94 to 2.07 Å and 1 Np at 2.18 Å"}, "shortest_distances_of_other_pairs_Å": {"Li–Li": 2.37, "Li–Np": 2.81}, "lowest_mixture_of_other_formulas": [{"formula": "Li6NpO6", "space_group": "R-3m", "share_of_atoms": 0.464, "formation_energy_eV_per_atom": -2.488, "structure_is_by_analogy": true}, {"formula": "Li2O", "space_group": "Fm-3m", "share_of_atoms": 0.429, "formation_energy_eV_per_atom": -2.031, "structure_is_from": "the Materials Project"}, {"formula": "NpO2", "space_group": "Fm-3m", "share_of_atoms": 0.107, "formation_energy_eV_per_atom": -3.662, "structure_is_from": "the Materials Project"}], "energy_above_that_mixture_meV_per_atom": 37}, "structure": {"cell": {"a": 5.612, "c": 15.523}, "sites": [["Li", "3a", 0, 0, 0], ["Li", "9b", 0.003, 0.3867, 0.4732], ["Li", "9b", 0.0134, 0.7259, 0.567], ["Np", "3a", 0, 0, 0.3551], ["O", "9b", 0.0432, 0.6773, 0.1081], ["O", "9b", 0.046, 0.3429, 0.9355]], "relaxed_in": "r²SCAN+U (U = 1 eV on Np)", "before_relaxation": {"source": "a calculated one from the Alexandria database", "space_group": "R3", "cell": {"a": 5.702, "c": 15.549}, "sites": [["Li", "3a", 0, 0, 0], ["Li", "9b", 0.0037, 0.3866, 0.47], ["Li", "9b", 0.0137, 0.7264, 0.566], ["Np", "3a", 0, 0, 0.3527], ["O", "9b", 0.0436, 0.6766, 0.1045], ["O", "9b", 0.0464, 0.3444, 0.9343]]}}, "notes_on_the_results": {"notes": ["The lowest orders that were compared lie within 1 meV per magnetic atom of each other, so in this method the crystal would order only below about 10 K, if at all, unless other pairs of spins couple more strongly.", "Through its 6 O, Li1 shares edges with 6 Li and 3 Np, and corners with 12 Li (Li–O–Li 117 to 155°). Through their 4 O, Li2 and Li3 each share edges with 4 Li and 1 Np, and corners with 8 Li (Li–O–Li 88 to 155°) and 2 Np. Through its 6 O, Np shares edges with 9 Li, and corners with 12 Li.", "The magnetic order is undecided, since the lowest states are too close to rank with confidence.", "The gap depends on the order: in r²SCAN+U and on the same k-points, another state, with opposed spins and no net moment, has a gap that is 0.06 eV wider.", "Occupations of the f shells' natural orbitals, out of 1 for each spin, with U = 1 eV on Np: Np, majority 1.00, 0.99, 0.29 × 2, 0.18, 0.10 × 2 and minority 0.18 × 2, 0.16, 0.09 × 2, 0.05, 0.00. These 5f orbitals are found without spin–orbit coupling, which would mix them, so the real states are combinations of them.", "The electrons with a U may settle in several states, and this is the lowest that a search found in this cell.", "The band gap is direct, at a point near k = (0.61, −0.22, 0.47). Both edges of the gap belong to the majority spin. The valence bands are as high at a point near k = (0.3, 0.3, 0), to within 0.01 eV. The conduction bands are as low at the zone-boundary point k = (0.5, 0, 0.5), to within 0.01 eV. Here k is in the reciprocal axes of the conventional cell."]}, "run_times": {"relaxation_and_ground_state": ["The learned potential PET-OMat, first guess at the structure, which DFT may not use (14 atoms): 12 s on 4 vCPUs (AMD EPYC).", "r²SCAN+U single point, 7 runs: from 7 s (14 atoms, 50 k-points, light settings) to 38 s (14 atoms, 4×4×4 k-mesh, spin-polarised) on 4 vCPUs (Intel Xeon), summing to 2.7 min.", "r²SCAN+U single point, 6 runs (spin-polarised): from 13 s (28 atoms, 32 k-points, light settings) to 2.9 min (28 atoms, 200 k-points) on 16 vCPUs (Intel Xeon), summing to 4.7 min.", "r²SCAN+U search for the lowest filling of the orbitals, 2 runs (14 atoms, 25 k-points, spin-polarised, light settings): 16 s to 2.6 min each on 4 vCPUs (Intel Xeon).", "r²SCAN+U relaxation (14 atoms, 4×4×4 k-mesh, spin-polarised, 7 steps): 37 s on 16 vCPUs (Intel Xeon).", "r²SCAN+U single point with band energies, 3 runs (14 atoms, 400 k-points, spin-polarised): from 23 s (bands at 89 k-points) to 38 s (bands at 49 k-points) on 16 vCPUs (Intel Xeon), summing to 92 s.", "r²SCAN+U single point with band energies (14 atoms, 50 k-points, bands at 18 k-points, spin-polarised): 36 s on 4 vCPUs (Intel Xeon).", "r²SCAN+U+SOC single point with band energies, 2 runs (14 atoms, 50 k-points): 26 s (bands at 18 k-points) and 4.0 min (with a search for the band edges over many further k-points) on 16 vCPUs (Intel Xeon).", "Together these used 3.4 vCPU-hours."]}}